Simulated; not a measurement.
{"formula": "C2H8N4O3", "space_group": "P2_1/c", "property": "orbital make-up of the electronic states", "method": {"name": "r²SCAN+rVV10, with Löwdin's projections of the states", "program": "our DFT code", "known_error": "In our tests on 61 crystals, our DFT code and VASP agreed within 0.05 eV on a centre and 1 point on a share nine times in ten, but another choice of orbitals often changes a share by 10 to 60% of itself, and typically moves a centre by 0.1 eV, or by 0.3 for an early metal's d and 0.7 for a metal's p."}, "notes": ["Our DFT code projects the states on free atoms' orbitals, made orthogonal by Löwdin's method, and our own script averages over energy, so counts and shares are approximate.", "A shell's centre is the mean energy of the middle 80% of its filled states, over all its element's atoms, and its marks are the means around their 10% and 90% points. Its count includes its share of the bonds, so a formally empty shell has one too.", "What a shell has below the lowest energy that is counted, as in the 2s bands of N, O and F, is left out, so its count can be short.", "Energies are from the valence-band top, and states are counted down to −12 eV. A shell may have gaps between its marks, so its centre is a mean and needn't be a level. Weight in a distant band can pull a mark far out, and the centre too.", "The shares of the highest filled and the lowest empty state are means over any states that are degenerate with them. Those within 0.3 eV can differ, since a flatter band nearby can outweigh that state.", "The rest of the states lies in shells that aren't named, such as most elements' outer s, or in no orbital, as between the atoms.", "The remaining notes are on the crystal's structure and ground state.", "In a crystal of molecules, the gap in r²SCAN+rVV10 was typically 35 to 45% narrower than by G₀W₀ in our tests."], "structure": {"cell": {"a": 8.885, "b": 4.858, "c": 12.971, "beta": 91.72}, "sites": [["C", "4e", 0.1833, -0.0185, 0.2313], ["C", "4e", 0.2406, 0.0238, 0.4825], ["H", "4e", 0.0633, 0.2351, 0.4183], ["H", "4e", 0.0643, 0.7887, 0.8224], ["H", "4e", 0.1265, 0.1532, 0.0417], ["H", "4e", 0.3244, 0.1314, 0.6233], ["H", "4e", 0.3336, 0.6943, 0.4034], ["H", "4e", 0.4124, 0.6557, 0.0679], ["H", "4e", 0.3958, 0.1968, 0.8237], ["H", "4e", 0.4617, 0.508, 0.6687], ["O", "4e", 0.0882, 0.5451, 0.6579], ["O", "4e", 0.3036, 0.1223, 0.2283], ["O", "4e", 0.4553, 0.0793, 0.8716], ["N", "4e", 0.1377, 0.2208, 0.479], ["N", "4e", 0.1494, 0.647, 0.8224], ["N", "4e", 0.2511, 0.6561, 0.9042], ["N", "4e", 0.3371, 0.4976, 0.062]], "relaxed_in": "r²SCAN+rVV10", "starting_structure": "a measured one from the Crystallography Open Database"}, "values": {"filled_shells": {"C 2p": {"electrons_per_atom": 1.7, "centre_eV": -5.9, "lower_mark_eV": -9.2, "upper_mark_eV": -4.3}, "H 1s": {"electrons_per_atom": 0.5, "centre_eV": -7.35, "lower_mark_eV": -9.7, "upper_mark_eV": -4.5}, "O 2p": {"electrons_per_atom": 4.9, "centre_eV": -2.93, "lower_mark_eV": -7.1, "upper_mark_eV": -0.5}, "N 2p": {"electrons_per_atom": 4.0, "centre_eV": -4.94, "lower_mark_eV": -9.6, "upper_mark_eV": -0.3}}, "shares_within_0.3_eV_of_the_valence_band_top_percent": {"N 2p": 68, "O 2p": 29, "H 1s": 1, "C 2p": 1, "the rest": 2}, "shares_within_0.3_eV_of_the_conduction_band_bottom_percent": {"C 2p": 41, "N 2p": 28, "H 1s": 10, "O 2p": 4, "the rest": 17}, "shares_of_the_highest_filled_state_percent": {"N 2p": 79, "O 2p": 18, "H 1s": 1, "C 2p": 1, "the rest": 1}, "shares_of_the_lowest_empty_state_percent": {"C 2p": 30, "H 1s": 25, "N 2p": 16, "O 2p": 5, "the rest": 24}}, "ground_state": {"method": "r²SCAN+rVV10", "program": "our DFT code", "energy_above_hull_meV_per_atom": 78, "magnetic_order": "none"}, "run_times": {"this_property": ["Our DFT code, r²SCAN+rVV10 single point with density of states (68 atoms, 45 k-points, 420-point k-mesh for the density of states): 70 s on 16 vCPUs (AMD EPYC)."]}}